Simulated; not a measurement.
{"formula": "V2Mn4Ga3", "space_group": "P-3m1", "property": "relaxed structure and formation energy", "method": {"name": "r²SCAN", "program": "dft", "known_error": "On magnetic metals in our tests, it missed measured formation enthalpies by 0.08 eV per atom and volumes by 2% on average. Its competing phases and elements may have used any of our builds. Put on one zero, their energies agreed within 0.13 meV per atom in nine of ten, but about one magnetic run in fifty ended in another state."}, "notes": ["A learned potential took the relaxation's first steps, and DFT finished it. No distortion of lower symmetry was looked for, except any that an order of spins or orbitals brings, so the crystal may be unstable against one.", "The hull is built from a list of measured and predicted phases of these elements, in the same method. Most of those were relaxed by a learned potential and then loosely by DFT, which in a few left the potential's cell as it was.", "In our tests the cohesive energies of 22 transition metals missed by 0.4 eV per atom on average, and a compound carries its elements' errors in proportion.", "The states at the Fermi level are averaged over about 0.1 eV.", "A label such as Mn1 counts that element's sites, in the structure's order.", "The formation energy is relative to bcc V, antiferromagnetic δ-Mn (lower in r²SCAN than its usual form) and α-Ga.", "Our list of phases has no other structure of this formula, so none was compared.", "r²SCAN can give a metal moments that are too large, or that the real one lacks, and can choose the wrong order.", "r²SCAN's large moments on Mn made several metals' volumes over 5% too large in our tests."], "values": {"formation_energy_eV_per_atom": -0.258, "energy_above_hull_meV_per_atom": 43, "cohesive_energy_eV_per_atom": 3.68, "band_gap_eV": 0.0, "states_at_fermi_level_per_eV_per_atom": 0.47, "unenhanced_sommerfeld_coefficient_mJ_per_K2_per_mol_of_atoms": 1.11, "density_g_per_cm3": 6.96, "volume_Å3_per_atom": 14.07, "magnetic_order": "antiferromagnetic", "kind_of_order_is_decided_in_this_method": true, "net_moment_μB_per_formula_unit": 0.0, "dimensions_of_bonding": 3, "is_polar": false, "nearest_neighbours_Å": {"Mn–Ga": 2.54, "V–Mn": 2.59}, "neighbours": {"V": "7 Mn (1 at 2.59, 3 at 2.62 and 3 at 2.64 Å) and 7 Ga (1 at 2.80, 3 at 2.97 and 3 at 3.03 Å)", "Mn1": "4 Ga (3 at 2.60 and 1 at 2.61 Å), 3 V at 2.62 Å and 4 Mn (1 at 2.71 and 3 at 3.05 Å)", "Mn2": "4 Ga (1 at 2.54 and 3 at 2.62 Å), 4 V (1 at 2.59 and 3 at 2.64 Å) and 6 Mn (3 at 2.99 and 3 at 3.05 Å)", "Ga1": "8 Mn (2 at 2.61 and 6 at 2.62 Å) and 6 V at 3.03 Å", "Ga2": "4 Mn (1 at 2.54 and 3 at 2.60 Å), 3 Ga at 2.74 Å and 4 V (1 at 2.80 and 3 at 2.97 Å)"}, "lowest_mixture_of_other_formulas": [{"formula": "Mn2VGa", "space_group": "Fm-3m", "share_of_atoms": 0.762, "formation_energy_eV_per_atom": -0.311, "structure_is_from": "the Materials Project"}, {"formula": "MnGa", "space_group": "P4/mmm", "share_of_atoms": 0.127, "formation_energy_eV_per_atom": -0.236, "structure_is_from": "the Materials Project"}, {"formula": "V2Ga5", "space_group": "P4/mbm", "share_of_atoms": 0.111, "formation_energy_eV_per_atom": -0.305, "structure_is_from": "the Materials Project"}], "energy_above_that_mixture_meV_per_atom": 43}, "structure": {"cell": {"a": 4.294, "c": 7.932}, "sites": [["V", "2d", "1/3", "2/3", 0.2207], ["Mn", "2c", 0, 0, 0.3292], ["Mn", "2d", "1/3", "2/3", 0.8941], ["Ga", "1a", 0, 0, 0], ["Ga", "2d", "1/3", "2/3", 0.5736]], "relaxed_in": "r²SCAN", "before_relaxation": {"source": "a calculated one from the Alexandria database", "space_group": "P-3m1", "cell": {"a": 4.155, "c": 7.478}, "sites": [["V", "2d", "1/3", "2/3", 0.2121], ["Mn", "2c", 0, 0, 0.3477], ["Mn", "2d", "1/3", "2/3", 0.8945], ["Ga", "1a", 0, 0, 0], ["Ga", "2d", "1/3", "2/3", 0.568]]}}, "run_times": {"relaxation_and_ground_state": ["The learned potential PET-OMat, first guess at the structure, which DFT may not use (9 atoms): 9 s on 4 vCPUs (Intel Xeon).", "r²SCAN single point (9 atoms, 108 k-points, spin-polarised): 21 s on 4 vCPUs (AMD EPYC).", "r²SCAN relaxation, 4 runs (spin-polarised): from 11 s (9 atoms, 405 k-points, 7 steps) to 72 s (18 atoms, 168 k-points, 15 steps) on 16 vCPUs, summing to 2.1 min.", "r²SCAN single point, 21 runs (9 atoms, spin-polarised, light settings): from 10 s to 27 s (both of those: 320 k-points) on 4 vCPUs (AMD EPYC), summing to 5.9 min.", "r²SCAN single point, 25 runs (spin-polarised): from 6 s (18 atoms, 192 k-points, light settings) to 24 s (18 atoms, 256 k-points, light settings) on 16 vCPUs, summing to 5.7 min.", "r²SCAN single point with band energies (18 atoms, 450 k-points, bands at 115 k-points, spin-polarised): 43 s on 16 vCPUs (AMD EPYC).", "Together these used 2.7 vCPU-hours."]}}